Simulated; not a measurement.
{"formula": "KUO2(NO3)3", "space_group": "C2/c", "property": "Bader charges", "method": {"name": "r²SCAN, with Bader's analysis of the density", "program": "our DFT code", "known_error": "In our tests on over 100 crystals, our DFT code's and VASP's mean charges of an element differed by 0.01 e in the median, and by about 0.3 e at most, in perchlorates, where our DFT code's match a calculation with all the electrons."}, "notes": ["Sites are numbered by element in the order of the structure's list, and are given only where an element's atoms differ by 0.05 e or more.", "A Bader charge is not an oxidation state: in a salt it's usually smaller, and in an alloy it also counts how the atoms share the space.", "Our own script averages the atoms' charges, and gives any maximum of the density on a bond between two like atoms of a non-metal or metalloid to those atoms.", "The values leave out spin–orbit coupling.", "The remaining notes are on the crystal's structure and ground state.", "Where empty 5f levels set the gap, that in r²SCAN can be far narrower than a hybrid functional's, and we haven't tested it against measurement.", "With spin–orbit coupling a gap in r²SCAN is usually too narrow, so it needn't be nearer the real one than the gap without."], "structure": {"cell": {"a": 13.427, "b": 9.836, "c": 7.776, "beta": 115.69}, "sites": [["K", "4c", 0.25, 0.25, 0], ["U", "4e", 0, 0.2299, 0.25], ["N", "4e", 0, 0.5244, 0.25], ["N", "8f", 0.164, 0.0768, 0.5698], ["O", "4e", 0, 0.6474, 0.25], ["O", "8f", 0.0682, 0.455, 0.3902], ["O", "8f", 0.0971, 0.019, 0.4162], ["O", "8f", 0.0981, 0.2313, 0.1552], ["O", "8f", 0.1484, 0.2041, 0.5799], ["O", "8f", 0.2372, 0.0158, 0.6972]], "relaxed_in": "r²SCAN", "starting_structure": "a calculated one from the Materials Project"}, "values": {"mean_charges_e": {"K": 0.92, "U": 3.05, "N": 0.89, "O": -0.6}, "charges_of_unlike_sites_e": {"O1": -0.46, "O2": -0.57, "O3": -0.58, "O4": -0.9, "O5": -0.58, "O6": -0.46}, "mean_basin_volumes_Å3": {"K": 21.2, "U": 14.7, "N": 6.0, "O": 15.9}}, "ground_state": {"method": "r²SCAN", "program": "our DFT code", "energy_above_hull_meV_per_atom": 0, "magnetic_order": "none"}, "run_times": {"this_property": ["Our DFT code, r²SCAN single point with Bader charges (32 atoms, 80 k-points): 21 s on 16 vCPUs (AMD EPYC)."]}}